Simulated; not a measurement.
{"formula": "La4ZrN5", "space_group": "I4", "property": "Bader charges", "method": {"name": "r²SCAN, with Bader's analysis of the density", "program": "our DFT code", "known_error": "In our tests on over 100 crystals, our DFT code's and VASP's mean charges of an element differed by 0.01 e in the median, and by about 0.3 e at most, in perchlorates, where our DFT code's match a calculation with all the electrons."}, "notes": ["Sites are numbered by element in the order of the structure's list, and are given only where an element's atoms differ by 0.05 e or more.", "A Bader charge is not an oxidation state: in a salt it's usually smaller, and in an alloy it also counts how the atoms share the space.", "Our own script averages the atoms' charges, and gives any maximum of the density on a bond between two like atoms of a non-metal or metalloid to those atoms.", "Electrons between the atoms, as in an electride, count as an atom's unless the density has a maximum there."], "structure": {"cell": {"a": 8.08, "c": 5.281}, "sites": [["La", "8c", 0.1062, 0.2998, 0], ["Zr", "2a", 0, 0, 0.4601], ["N", "2a", 0, 0, 0.0699], ["N", "8c", 0.0907, 0.2699, 0.5005]], "relaxed_in": "r²SCAN", "starting_structure": "a calculated one from the Alexandria database"}, "values": {"mean_charges_e": {"La": 1.73, "Zr": 2.18, "N": -1.82}, "charges_of_unlike_sites_e": {"N1": -1.77, "N2": -1.83}, "mean_basin_volumes_Å3": {"La": 19.9, "Zr": 12.6, "N": 16.0}}, "ground_state": {"method": "r²SCAN", "program": "our DFT code", "energy_above_hull_meV_per_atom": 19, "magnetic_order": "none"}, "run_times": {"this_property": ["Our DFT code, r²SCAN single point with Bader charges (10 atoms, 500 k-points): 37 s on 4 vCPUs (AMD EPYC)."]}}